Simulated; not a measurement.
{"formula": "NaBa4Bi3O12", "space_group": "Im-3m", "property": "band gap", "method": {"name": "HSE06, without phonons or spin–orbit coupling, but for the values that name the coupling", "program": "dft", "known_error": "In our tests on 150 semiconductors to which it gave 1 to 4 eV, HSE06 missed the measured gap by 0.3 eV on average, and was up to about 1 eV too narrow in ionic ones."}, "notes": ["Whether the gap is direct is left open, since the calculated cell is nearly 4 copies of a smaller one, whose bands it folds together.", "The change that spin–orbit coupling makes to the gap is from HSE06 made self-consistent with it."], "structure": {"cell": {"a": 8.559}, "sites": [["Na", "2a", 0, 0, 0], ["Ba", "8c", 0.25, 0.25, 0.25], ["Bi", "6b", 0, 0.5, 0.5], ["O", "12d", 0.25, 0, 0.5], ["O", "12e", 0.2663, 0, 0]], "relaxed_in": "r²SCAN", "starting_structure": "a calculated one from the Materials Project"}, "values": {"band_gap_eV": 2.09, "gap_type": null, "least_direct_gap_eV": null, "band_gap_with_spin_orbit_eV": 2.13}, "ground_state": {"method": "r²SCAN", "program": "dft", "energy_above_hull_meV_per_atom": 0, "band_gap_eV": 1.12, "band_gap_with_spin_orbit_eV": 1.15, "magnetic_order": "none"}, "run_times": {"this_property": ["HSE06 single point (20 atoms, 4×4×4 k-mesh): 24 s on 16 vCPUs (AMD EPYC).", "HSE06 single point with band energies (20 atoms, 3×3×3 k-mesh, bands at 1 k-point): 25 s on 16 vCPUs (AMD EPYC).", "HSE06+SOC single point with band energies (20 atoms, 3×3×3 k-mesh, bands at 1 k-point): 3.5 min on 32 vCPUs (AMD EPYC).", "Together these used 2.1 vCPU-hours."]}}